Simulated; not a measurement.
{"formula": "ZnB4O7", "space_group": "Cmcm", "property": "electronic permittivity and Born charges", "method": {"name": "HSE06 perturbation theory, with the ions held, on the structure from r²SCAN", "program": "dft", "known_error": "In our tests of HSE06 on 19 crystals without moments, the electronic permittivity was typically 2% from the measured one, and at worst 35% too low."}, "notes": ["The indices and the reflectance, at normal incidence, hold well below the gap and above the vibrations, and the polarisability is by Clausius and Mossotti's relation. A single permittivity is a mean over directions, and the single index and the reflectance follow from the mean electronic permittivity. The principal indices are listed lowest first, and the birefringence is their spread.", "Tensors have x along a and y in the plane of a and b, and a Born tensor is that of the atom at its site's listed position, with a row for each direction of the field. An element's sites are numbered in the structure's order.", "The structure's stability wasn't tested in HSE06.", "The remaining notes are on the crystal's structure and ground state.", "A real form can lie above another if it is made at high pressure or temperature. DFT can also misrank two forms, as r²SCAN puts rutile above anatase, and hcp Co above bcc.", "The gap in r²SCAN is typically 20 to 30% too narrow, by our tests."], "values": {"electronic_permittivity": 3.06, "refractive_index": 1.75, "principal_refractive_indices": [1.739, 1.744, 1.766], "birefringence": 0.027, "reflectance_below_the_gap": 0.074, "electronic_polarisability_Å3_per_formula_unit": 8.8, "electronic_permittivity_tensor": [[3.02, 0, 0], [0, 3.04, 0], [0, 0, 3.12]], "born_charges_e": [{"site": "Zn", "mean": 2.37, "tensor": [[2.47, 0, 0], [0, 2.1, 0], [0, 0, 2.53]]}, {"site": "B1", "mean": 2.53, "tensor": [[2.18, 0, 0], [0, 2.76, -0.13], [0, 0.09, 2.65]]}, {"site": "B2", "mean": 2.53, "tensor": [[2.63, 0.04, 0], [-0.03, 2.53, 0], [0, 0, 2.43]]}, {"site": "O1", "mean": -1.79, "tensor": [[-2.37, 0, 0], [0, -1.81, 0], [0, 0, -1.2]]}, {"site": "O2", "mean": -1.8, "tensor": [[-1.84, -0.55, 0], [-0.51, -1.47, 0], [0, 0, -2.09]]}, {"site": "O3", "mean": -1.78, "tensor": [[-1.51, -0.46, -0.07], [-0.51, -1.98, 0.35], [0.02, 0.46, -1.83]]}]}, "structure": {"cell": {"a": 10.813, "b": 6.482, "c": 5.163}, "sites": [["Zn", "4c", 0, 0.2335, 0.25], ["B", "8e", 0.2977, 0, 0], ["B", "8g", 0.1174, 0.8079, 0.25], ["O", "4c", 0, 0.9218, 0.25], ["O", "8g", 0.2202, 0.976, 0.25], ["O", "16h", 0.1279, 0.317, 0.5219]], "relaxed_in": "r²SCAN", "starting_structure": "a calculated one from the Materials Project"}, "ground_state": {"method": "r²SCAN", "program": "dft", "energy_above_hull_meV_per_atom": 22, "magnetic_order": "none"}, "notes_on_the_results": {"notes": ["The remaining notes are on the crystal's structure and ground state.", "The crystal lies 22 meV per atom above another structure of this formula, one from the Materials Project in space group Pbca."]}, "run_times": {"this_property": ["HSE06 single point (24 atoms, 16 k-points): 10 s on 16 vCPUs (AMD EPYC).", "HSE06 DFPT permittivity and Born charges with their ground state (24 atoms, 16 k-points): 3.3 min on 16 vCPUs (AMD EPYC).", "Together these used 56 vCPU-minutes."]}}